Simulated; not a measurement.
{"material": "HfRu on BAs(110)", "family": "metallic compounds on III–V and II–VI semiconductors", "design": {"semiconductor": "BAs", "face": "(110)", "contact": "HfRu"}, "name": "HfRu on BAs(110)", "semiconductor": "BAs", "semiconductor_face": "(110)", "contact": "HfRu", "contact_structure": "relaxed from COD 1538250", "contact_space_group": "Pm-3m", "spin": "none, so any magnetic order is left out", "terminating_element": null, "segregated_element": null, "method": "Periodic cells of alternating semiconductor and contact, each with two interfaces and its own orientation of the contact, which takes the strain. The learned potential PET-MAD chose each cell's endings and arrangement. Our DFT code then relaxed all but the semiconductor's middle in r²SCAN (PAW, 480 eV). A barrier joins r²SCAN's Fermi level to the bulk's HSE06 band edges through the electrostatic potential in that middle, with spin–orbit coupling in the valence edge. It and the interface energy are means of the cell's two interfaces. The interface energy is against the bulk semiconductor and the strained contact, whose strain energy is the learned potential's, at the chemical potentials given, which are in the middle of any range that is left free, and against the pure element for any added atoms. That with no reservoir has each cell at the potentials that favour it least, of those that the two crystals allow. A relaxation has settled once its forces are under 0.12 eV/Å and the next step promises under 0.03 eV, or once they are under 0.35 eV/Å and two steps have gained under 0.03 eV.", "check_against_measurements": {"summary": "This method failed its comparison with measurements on such contacts. Against 47 published barriers of cleanly laid contacts on III–V crystals, nearly all pure metals and two on an antimony-covered face, it was 0.30 eV off (root mean square), and 0.19 eV too low on average. The difference between two contacts on one crystal was 0.22 eV off, which is worse than the 0.17 eV of predicting none, though the difference between two semiconductors under one metal did beat that. These compounds, the ordered alloys and interface energies are unchecked. So these values are this method's, and aren't known to be a real contact's.", "properties": {}}, "notes": ["with one cell, the barrier is that of the arrangement found, and another search could give a different one", "arsenic's chemical potential is against its layers as r²SCAN relaxed them, which lie much further apart than in grey arsenic", "every interface is clean and at 0 K; the search lets the outer 3 to 4 Å of each crystal mix, which for a reactive metal can take up most or all of the contact, as that may be only 11 Å thick", "the search is short and can miss the lowest arrangement, and the barriers have no image lowering or band bending", "the k-mesh is shifted to leave out the zone's centre, so states at a band's very edge aren't sampled; a negative barrier means that the Fermi level lies in the band, and its size is rough", "VASP supplied the band edges' small steps from the k-mesh to the true extrema, and the spin–orbit shift"], "caution": "Some of these results are doubtful; see the notes after them.", "electron_barrier_eV": 1.48, "hole_barrier_eV": 0.29, "hse06_band_gap_eV": 1.76, "interface_energy_J_per_m2": 0.85, "interface_energy_with_no_reservoir_J_per_m2": 1.57, "values_are": "means over the cells", "cells_without_a_result": 0, "barrier_standard_error_eV": 0.3, "barrier_standard_error_is": "from the difference between a cell's two interfaces", "chemical_potentials_against_the_elements_eV": {"B": -0.1, "As": -0.1, "Hf": -0.86, "Ru": -0.86}, "cells": [{"contact_face": "(100)", "contact_strains_percent": [4.8, -1.2], "area_angstrom2": 64.8, "formula": "As53B47Hf30Ru24", "electron_barrier_eV": 1.48, "hole_barrier_eV": 0.29, "interface_energy_J_per_m2": 0.85, "rough_electron_barriers_at_the_semiconductors_upper_and_lower_faces_from_the_field_in_its_middle_eV": [1.77, 1.18], "k_mesh": [4, 4, 1], "largest_force_eV_per_angstrom": 0.053, "relaxation_settled": true, "thickest_mixed_layer_angstrom": 0.0, "contact_atoms": 54, "contact_atoms_over_3.6_angstrom_from_the_semiconductors": 34, "structure_from_the_learned_potential": {"lattice_angstrom": [[6.769, 0.0, 0.0], [0.0, 9.573, 0.0], [-3.411, -4.234, 36.331]], "species": ["Hf", "Hf", "Hf", "Hf", "Hf", "Hf", "Ru", "Ru", "Ru", "Ru", "Ru", "Ru", "Hf", "Hf", "Hf", "Hf", "Hf", "Hf", "As", "As", "As", "As", "As", "As", "B", "B", "As", "As", "B", "B", "B", "B", "As", "As", "As", "As", "B", "B", "B", "As", "B", "As", "B", "As", "B", "As", "B", "As", "B", "As", "B", "As", "B", "As", "B", "As", "B", "As", "B", "As", "B", "As", "B", "As", "B", "As", "B", "As", "B", "As", "B", "As", "B", "As", "B", "As", "B", "As", "B", "As", "B", "As", "B", "As", "B", "As", "B", "As", "B", "As", "B", "As", "B", "As", "As", "As", "B", "B", "As", "As", "B", "B", "B", "B", "As", "B", "As", "B", "As", "As", "As", "As", "B", "B", "As", "As", "As", "B", "Hf", "Hf", "Hf", "Hf", "Hf", "Hf", "Ru", "Ru", "Ru", "Ru", "Ru", "Ru", "Hf", "Hf", "Hf", "Hf", "Hf", "Hf", "Ru", "Ru", "Ru", "Ru", "Ru", "Ru", "Hf", "Hf", "Hf", "Hf", "Hf", "Hf", "Ru", "Ru", "Ru", "Ru", "Ru", "Ru"], "cartesian_positions_angstrom": [[1.702, 7.843, -14.615], [5.086, 7.843, -14.615], [5.086, 4.634, -14.609], [1.702, 4.634, -14.608], [5.085, 1.45, -14.51], [1.701, 1.45, -14.51], [3.391, 6.216, -13.028], [6.776, 6.216, -13.028], [6.776, 9.41, -12.963], [3.392, 9.41, -12.962], [6.777, 3.072, -12.91], [3.392, 3.071, -12.912], [1.698, 7.676, -11.43], [5.083, 7.676, -11.43], [1.697, 4.755, -11.411], [5.082, 4.755, -11.411], [5.082, 1.457, -11.101], [1.697, 1.457, -11.101], [3.391, 9.133, -10.16], [6.775, 9.134, -10.16], [3.388, 3.221, -10.1], [6.773, 3.221, -10.1], [1.697, 6.02, -8.716], [5.082, 6.021, -8.716], [3.389, 4.78, -8.527], [6.773, 4.78, -8.527], [5.081, 1.249, -8.287], [1.697, 1.248, -8.287], [3.389, 0.107, -8.177], [6.773, 0.107, -8.177], [1.695, 7.134, -6.842], [5.079, 7.134, -6.842], [3.387, 3.646, -6.764], [6.773, 3.646, -6.764], [6.772, 8.302, -6.745], [3.387, 8.302, -6.745], [1.696, 2.484, -6.705], [5.08, 2.485, -6.705], [0.001, -0.015, -5.072], [5.078, 5.98, -5.094], [0.001, 4.808, -5.067], [5.079, 1.203, -5.072], [3.386, -0.015, -5.072], [1.694, 5.98, -5.094], [3.386, 4.808, -5.067], [1.694, 1.203, -5.071], [1.692, 2.393, -3.384], [0.0, 8.376, -3.384], [1.692, 7.18, -3.384], [0.0, 3.59, -3.384], [5.077, 2.393, -3.384], [3.384, 8.376, -3.384], [5.077, 7.18, -3.384], [3.384, 3.59, -3.384], [3.384, 4.786, -1.692], [1.692, 1.197, -1.692], [3.384, 0.0, -1.692], [1.692, 5.983, -1.692], [0.0, 4.786, -1.692], [5.077, 1.197, -1.692], [0.0, 0.0, -1.692], [5.077, 5.983, -1.692], [5.077, 7.18, 0.0], [3.384, 3.59, 0.0], [5.077, 2.393, 0.0], [3.384, 8.376, 0.0], [1.692, 7.18, 0.0], [0.0, 3.59, 0.0], [1.692, 2.393, 0.0], [0.0, 8.376, 0.0], [0.0, 0.0, 1.692], [5.077, 5.983, 1.692], [0.0, 4.786, 1.692], [5.077, 1.197, 1.692], [3.384, 0.0, 1.692], [1.692, 5.983, 1.692], [3.384, 4.786, 1.692], [1.692, 1.197, 1.692], [1.692, 2.393, 3.384], [0.0, 8.376, 3.384], [1.692, 7.18, 3.384], [0.0, 3.59, 3.384], [5.077, 2.393, 3.384], [3.384, 8.376, 3.384], [5.077, 7.18, 3.384], [3.384, 3.59, 3.384], [3.383, 4.8, 5.056], [1.692, 1.187, 5.076], [3.382, -0.016, 5.087], [1.688, 5.995, 5.093], [-0.002, 4.8, 5.043], [5.075, 1.185, 5.074], [-0.001, -0.015, 5.096], [5.077, 5.996, 5.094], [6.765, 3.617, 6.707], [3.382, 3.614, 6.73], [1.689, 2.418, 6.738], [5.074, 2.416, 6.736], [3.381, 8.346, 6.787], [6.765, 8.359, 6.812], [5.077, 7.166, 6.83], [1.684, 7.166, 6.829], [6.764, 4.838, 8.355], [3.378, 4.85, 8.364], [5.06, 1.189, 8.425], [3.381, 9.567, 8.424], [1.7, 1.188, 8.426], [6.764, 9.571, 8.484], [5.065, 6.046, 8.606], [1.695, 6.048, 8.607], [6.761, 3.379, 9.83], [3.377, 3.624, 9.994], [5.026, 2.281, 10.158], [1.731, 2.281, 10.159], [3.378, 8.805, 10.343], [6.762, 8.724, 10.434], [6.762, 5.27, 11.354], [3.378, 5.161, 11.513], [4.919, 6.962, 11.599], [1.834, 6.964, 11.599], [1.692, 0.508, 12.1], [5.069, 0.508, 12.102], [5.023, 3.526, 12.202], [1.733, 3.526, 12.203], [6.764, 8.389, 13.664], [3.377, 8.378, 13.672], [3.377, 5.173, 13.722], [6.759, 1.984, 13.79], [3.374, 1.985, 13.796], [6.761, 5.152, 13.814], [5.069, 6.785, 15.198], [1.684, 6.785, 15.198], [1.673, 0.373, 15.328], [5.075, 0.374, 15.329], [5.066, 3.604, 15.37], [1.683, 3.604, 15.371], [3.373, 5.204, 16.95], [3.373, 1.99, 16.97], [3.372, 8.369, 16.937], [6.757, 5.199, 16.964], [6.757, 1.991, 16.969], [6.757, 8.367, 16.933], [1.678, 3.597, 18.544], [1.68, 0.401, 18.533], [1.679, 6.787, 18.527], [5.063, 3.597, 18.544], [5.061, 0.401, 18.533], [5.063, 6.787, 18.527], [3.369, 5.204, 20.162], [3.369, 1.998, 20.135], [3.369, 8.372, 20.174], [6.754, 5.204, 20.165], [6.754, 1.998, 20.134], [6.753, 8.372, 20.171]]}, "structure_relaxed_in_r2scan": {"lattice_angstrom": [[6.769, 0.0, 0.0], [0.0, 9.573, 0.0], [-3.397, -4.218, 36.301]], "species": ["Hf", "Hf", "Hf", "Hf", "Hf", "Hf", "Ru", "Ru", "Ru", "Ru", "Ru", "Ru", "Hf", "Hf", "Hf", "Hf", "Hf", "Hf", "As", "As", "As", "As", "As", "As", "B", "B", "As", "As", "B", "B", "B", "B", "As", "As", "As", "As", "B", "B", "B", "As", "B", "As", "B", "As", "B", "As", "B", "As", "B", "As", "B", "As", "B", "As", "B", "As", "B", "As", "B", "As", "B", "As", "B", "As", "B", "As", "B", "As", "B", "As", "B", "As", "B", "As", "B", "As", "B", "As", "B", "As", "B", "As", "B", "As", "B", "As", "B", "As", "B", "As", "B", "As", "B", "As", "As", "As", "B", "B", "As", "As", "B", "B", "B", "B", "As", "B", "As", "B", "As", "As", "As", "As", "B", "B", "As", "As", "As", "B", "Hf", "Hf", "Hf", "Hf", "Hf", "Hf", "Ru", "Ru", "Ru", "Ru", "Ru", "Ru", "Hf", "Hf", "Hf", "Hf", "Hf", "Hf", "Ru", "Ru", "Ru", "Ru", "Ru", "Ru", "Hf", "Hf", "Hf", "Hf", "Hf", "Hf", "Ru", "Ru", "Ru", "Ru", "Ru", "Ru"], "cartesian_positions_angstrom": [[1.697, 7.845, -14.634], [5.081, 7.845, -14.634], [5.082, 4.626, -14.673], [1.696, 4.626, -14.673], [5.082, 1.442, -14.496], [1.695, 1.442, -14.496], [3.388, 6.212, -13.063], [6.773, 6.209, -13.061], [6.773, 9.406, -12.962], [3.388, 9.412, -12.959], [6.773, 3.072, -12.967], [3.388, 3.08, -12.967], [1.695, 7.637, -11.468], [5.08, 7.637, -11.468], [1.692, 4.696, -11.504], [5.085, 4.696, -11.504], [5.085, 1.446, -11.1], [1.691, 1.446, -11.1], [3.388, 9.074, -10.164], [6.772, 9.076, -10.162], [3.388, 3.212, -10.09], [6.773, 3.22, -10.073], [1.694, 5.975, -8.723], [5.08, 5.976, -8.723], [3.387, 4.754, -8.528], [6.771, 4.748, -8.52], [5.08, 1.255, -8.289], [1.694, 1.255, -8.289], [3.387, 0.13, -8.2], [6.772, 0.128, -8.198], [1.695, 7.121, -6.852], [5.078, 7.12, -6.852], [3.386, 3.644, -6.748], [6.771, 3.645, -6.742], [6.771, 8.299, -6.77], [3.386, 8.3, -6.772], [1.694, 2.482, -6.694], [5.079, 2.482, -6.694], [0.001, -0.02, -5.08], [5.078, 5.985, -5.097], [0.001, 4.815, -5.061], [5.077, 1.196, -5.069], [3.385, -0.021, -5.081], [1.694, 5.985, -5.097], [3.386, 4.814, -5.065], [1.693, 1.196, -5.069], [1.692, 2.393, -3.384], [0.0, 8.376, -3.384], [1.692, 7.18, -3.384], [0.0, 3.59, -3.384], [5.077, 2.393, -3.384], [3.384, 8.376, -3.384], [5.077, 7.18, -3.384], [3.384, 3.59, -3.384], [3.384, 4.786, -1.692], [1.692, 1.197, -1.692], [3.384, 0.0, -1.692], [1.692, 5.983, -1.692], [0.0, 4.786, -1.692], [5.077, 1.197, -1.692], [0.0, 0.0, -1.692], [5.077, 5.983, -1.692], [5.077, 7.18, 0.0], [3.384, 3.59, 0.0], [5.077, 2.393, 0.0], [3.384, 8.376, 0.0], [1.692, 7.18, 0.0], [0.0, 3.59, 0.0], [1.692, 2.393, 0.0], [0.0, 8.376, 0.0], [0.0, 0.0, 1.692], [5.077, 5.983, 1.692], [0.0, 4.786, 1.692], [5.077, 1.197, 1.692], [3.384, 0.0, 1.692], [1.692, 5.983, 1.692], [3.384, 4.786, 1.692], [1.692, 1.197, 1.692], [1.692, 2.393, 3.384], [0.0, 8.376, 3.384], [1.692, 7.18, 3.384], [0.0, 3.59, 3.384], [5.077, 2.393, 3.384], [3.384, 8.376, 3.384], [5.077, 7.18, 3.384], [3.384, 3.59, 3.384], [3.383, 4.799, 5.058], [1.692, 1.186, 5.075], [3.383, -0.015, 5.082], [1.69, 5.996, 5.097], [-0.001, 4.803, 5.047], [5.075, 1.186, 5.075], [-0.001, -0.01, 5.092], [5.077, 5.996, 5.097], [6.767, 3.608, 6.71], [3.382, 3.607, 6.735], [1.688, 2.41, 6.738], [5.077, 2.41, 6.738], [3.382, 8.354, 6.782], [6.767, 8.364, 6.81], [5.079, 7.168, 6.831], [1.686, 7.168, 6.831], [6.766, 4.832, 8.36], [3.382, 4.857, 8.364], [5.061, 1.186, 8.423], [3.381, 9.571, 8.426], [1.702, 1.186, 8.423], [6.766, 9.582, 8.487], [5.071, 6.039, 8.598], [1.692, 6.04, 8.598], [6.765, 3.391, 9.842], [3.38, 3.629, 9.984], [5.032, 2.284, 10.176], [1.728, 2.285, 10.176], [3.38, 8.806, 10.337], [6.764, 8.74, 10.452], [6.764, 5.267, 11.411], [3.38, 5.165, 11.546], [4.922, 6.961, 11.557], [1.838, 6.961, 11.557], [1.716, 0.503, 12.103], [5.044, 0.503, 12.103], [5.009, 3.504, 12.205], [1.75, 3.503, 12.205], [6.762, 8.426, 13.705], [3.378, 8.41, 13.695], [3.378, 5.163, 13.805], [6.763, 2.0, 13.823], [3.378, 1.996, 13.814], [6.763, 5.141, 13.875], [5.069, 6.798, 15.157], [1.686, 6.798, 15.157], [1.679, 0.387, 15.307], [5.076, 0.387, 15.307], [5.067, 3.624, 15.363], [1.688, 3.624, 15.363], [3.377, 5.227, 16.961], [3.377, 2.002, 16.963], [3.377, 8.388, 16.932], [6.761, 5.224, 16.968], [6.761, 2.003, 16.967], [6.762, 8.389, 16.927], [1.684, 3.615, 18.506], [1.687, 0.412, 18.475], [1.686, 6.799, 18.49], [5.068, 3.615, 18.506], [5.066, 0.412, 18.475], [5.067, 6.799, 18.49], [3.376, 5.225, 20.157], [3.376, 2.013, 20.109], [3.376, 8.376, 20.139], [6.761, 5.225, 20.159], [6.761, 2.013, 20.109], [6.761, 8.374, 20.137]]}}], "notes_on_the_results": {"notes": ["in cell 1 the two interfaces together are rich in the semiconductor's anions, as the search could choose among a face's endings and add atoms; a real contact with fewer to draw on could have another barrier", "at hole barriers under 0.23 eV the Fermi level is inside r²SCAN's own valence band, whose holes may hold the barrier up", "the search could add or remove atoms at the chemical potentials given, as if from a reservoir, and the interface energy includes what that gained; had the two crystals been their only source, with pure elements left over, the same cells would give 1.57 J/m², or less if those elements reacted in turn"]}, "run_times": ["structure search with the learned potential PET-MAD, 3 runs (66 to 154 atoms): 279 to 545 s each on 16 vCPUs (Intel Xeon).", "r²SCAN relaxation in our DFT code (154 atoms): 385 s on 16 vCPUs (AMD EPYC).", "r²SCAN single point in our DFT code (154 atoms): 1,201 s on 16 vCPUs (AMD EPYC)."]}